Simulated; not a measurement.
{"formula": "Cs2Gd6N2Te7", "space_group": "C2/m", "property": "magnetic ground state among collinear orders", "method": {"name": "r²SCAN+rVV10", "program": "dft", "known_error": "On compounds whose moments are Gd's in our tests, it told rightly whether a magnet has a net moment or is an antiferromagnet in 74 of 88, and gave a net moment to 14 of the 68 antiferromagnets. Its competing phases and elements may have used one too. Put on one zero, their energies agreed within 0.13 meV per atom in nine of ten, but about one magnetic run in fifty ended in another state."}, "notes": ["The moments are spins alone, and a site's is that within a sphere whose radius is about 0.4 of its atom's shortest bond.", "A label such as Gd1 counts that element's sites, in the structure's order.", "The values with spin–orbit coupling rest on a further run, with no atom moved and the spins started along c. All the others leave it out.", "Without spin–orbit coupling, a narrow gap in r²SCAN+rVV10 of a compound of Sb, Te, Hg or Tl can be too wide as well as too narrow.", "With spin–orbit coupling a gap in r²SCAN+rVV10 is usually too narrow, so it needn't be nearer the real one than the gap without."], "caution": "Some of these results are doubtful; see the notes after them.", "values": {"magnetic_order": "antiferromagnetic", "kind_of_order_is_decided_in_this_method": false, "net_moment_μB_per_formula_unit": 0.0, "site_moments_μB": {"Gd1": [6.82, -6.82], "Gd2": [6.81, -6.81], "Gd3": [6.91, -6.91], "N": [0.1, -0.1], "Te3": [0.03, -0.03], "Te4": [0.05, -0.05]}, "with_spin_orbit": {"sizes_of_spin_moments_μB": {"Gd": {"from": 6.78, "to": 6.88}}}, "without_it_on_the_same_k_points": {"sizes_of_spin_moments_μB": {"Gd": {"from": 6.81, "to": 6.91}}}, "list_of_orders": [{"order": "the ground state's order (spins opposed in none of the Gd1–Gd2 pairs at 3.48 Å, none of the Gd1–Gd3 pairs at 3.70 Å, none of the Gd2–Gd2 pairs at 4.24 Å, all at 4.28 Å, all of the Gd3–Gd3 pairs at 4.70 Å, all of the Gd1–Gd2 pairs at 5.94 Å, all of the Gd2–Gd3 pairs at 6.14 Å and all of the Gd3–Gd3 pairs at 6.33 Å)", "energy_meV_per_magnetic_atom": -2.1}, {"order": "spins opposed in half of the Gd1–Gd2 pairs at 3.48 Å, none of the Gd1–Gd3 pairs at 3.70 Å, none of the Gd2–Gd2 pairs at 4.24 Å, none at 4.28 Å, all of the Gd3–Gd3 pairs at 4.70 Å, half of the Gd1–Gd2 pairs at 5.94 Å, half of the Gd2–Gd3 pairs at 6.14 Å and all of the Gd3–Gd3 pairs at 6.33 Å", "energy_meV_per_magnetic_atom": -1.6}, {"order": "spins opposed in none of the Gd1–Gd2 pairs at 3.48 Å, none of the Gd1–Gd3 pairs at 3.70 Å, none of the Gd2–Gd2 pairs at 4.24 Å, none at 4.28 Å, all of the Gd3–Gd3 pairs at 4.70 Å, all of the Gd1–Gd2 pairs at 5.94 Å, none of the Gd2–Gd3 pairs at 6.14 Å and all of the Gd3–Gd3 pairs at 6.33 Å", "energy_meV_per_magnetic_atom": -1.6}, {"order": "parallel spins", "energy_meV_per_magnetic_atom": 0}]}, "structure": {"cell": {"a": 23.981, "b": 4.238, "c": 11.444, "beta": 103.71}, "sites": [["Cs", "4i", 0.0663, 0, 0.6974], ["Gd", "4i", 0.1648, 0, 0.391], ["Gd", "4i", 0.2158, 0, 0.13], ["Gd", "4i", 0.4098, 0, 0.8629], ["N", "4i", 0.1377, 0, 0.1956], ["Te", "2a", 0, 0, 0], ["Te", "4i", 0.2405, 0, 0.6623], ["Te", "4i", 0.3367, 0, 0.0584], ["Te", "4i", 0.4254, 0, 0.5952]], "relaxed_in": "r²SCAN+rVV10", "starting_structure": "a calculated one from the Open Quantum Materials Database"}, "ground_state": {"method": "r²SCAN+rVV10", "program": "dft", "energy_above_hull_meV_per_atom": 0}, "notes_on_the_results": {"notes": ["By their coarse meshes of k-points, the list's energies can be several meV off.", "The magnetic order is undecided, since the lowest states are too close to rank with confidence. One of them has a net moment of 14.0 μB per formula unit, and the values are for another. Spins are parallel out to 4.24 Å, and opposed in all of the Gd2–Gd2 pairs at 4.28 Å and in all of the Gd3–Gd3 pairs at 4.70 Å. The spins form (001) layers 2.4 to 3.0 Å apart, two up and two down. The pairs that Te bridges at over 140° are Gd–Te–Gd at 6.14 Å (151°) and 6.33 Å (180°), all opposed.", "This is the lowest state found from 40 collinear starts. The list's distances and energies, per Gd, are from rougher runs with fewer k-points, on the structure relaxed from parallel spins. With the full k-points, and relaxed only where that promised a gain, this state lies 2.1 meV per Gd below parallel spins. Relaxing this order promised next to no gain, so its structure is the one to which the parallel start relaxed. The gap depends on the order: in r²SCAN+rVV10 and on the same k-points, another state, with a net moment of 14.0 μB per formula unit, has a gap that is 0.11 eV narrower. The list leaves out further states, from −1.6 up."]}}